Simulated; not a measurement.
{"material": "amorphous Ag₅Se₇₀Te₂₅", "nominal_atomic_percent": {"Ag": 5.0, "Se": 70.0, "Te": 25.0}, "how_its_cells_were_made": "The learned potential PET-MAD-S 1.6 cooled 6 melts of about 100 atoms (starting temperature 700 to 800 K) at 5.5 to 6 K/ps, under 1 GPa and with its pressure corrected to DFT's, to 45% of their starting temperature, and then to 300 K in a few ps. VASP, in r²SCAN+rVV10 without spin, then relaxed each glass's atoms and volume at 0 K. The melts were cooled under a load, which was chosen to bring six trial glasses near their measured densities. So fast a quench leaves more disorder than a real glass has, and the composition may really crystallise or unmix.", "cell": "Number 1 of 5. One cell's values scatter about the glass's.", "atoms_in_the_cell": {"Ag": 4, "Se": 69, "Te": 25}, "structure": {"method": "A learned potential's quench, last relaxed in r²SCAN+rVV10 by our DFT code.", "cubic_cell_side_angstrom": 14.4, "positions_angstrom": {"Ag": [[3.77, 4.1, 6.63], [3.77, 10.86, 4.23], [2.05, 12.35, 6.95], [4.62, 13.3, 2.38]], "Se": [[9.11, 6.79, 7.77], [0.59, 1.22, 14.17], [4.55, 9.77, 6.66], [9.97, 3.0, 12.27], [3.46, 1.48, 1.89], [3.16, 12.37, 0.37], [6.98, 1.57, 5.23], [3.49, 7.74, 6.77], [14.39, 0.76, 4.02], [12.08, 9.29, 0.91], [3.69, 12.83, 8.83], [3.98, 2.65, 3.85], [9.6, 2.18, 8.38], [10.28, 11.42, 3.2], [6.16, 11.95, 3.96], [13.33, 3.89, 1.73], [11.6, 9.74, 8.31], [9.59, 11.59, 13.74], [0.69, 9.88, 1.9], [7.59, 6.21, 0.79], [8.91, 9.88, 5.72], [4.08, 10.71, 9.58], [8.35, 5.06, 6.36], [12.64, 6.0, 2.4], [1.35, 11.7, 4.58], [8.69, 1.69, 3.61], [11.82, 0.03, 12.4], [14.1, 8.03, 12.88], [10.87, 0.78, 6.98], [10.94, 4.1, 8.44], [1.05, 10.06, 7.76], [13.95, 9.32, 6.16], [1.95, 3.74, 4.38], [3.95, 1.59, 7.29], [7.59, 14.12, 6.57], [10.13, 9.28, 13.96], [13.77, 11.78, 10.31], [9.61, 5.24, 4.4], [8.59, 14.21, 2.23], [5.09, 6.22, 6.03], [0.87, 8.0, 4.63], [6.72, 0.14, 0.85], [11.98, 12.89, 2.75], [4.47, 2.26, 10.87], [0.21, 6.13, 7.92], [5.94, 13.15, 12.0], [12.58, 3.47, 10.02], [1.24, 12.78, 11.28], [5.73, 12.76, 6.15], [0.27, 0.09, 8.09], [5.54, 1.38, 8.96], [3.84, 3.31, 0.16], [7.73, 8.61, 7.29], [9.8, 3.0, 0.22], [6.99, 6.08, 3.13], [4.0, 8.75, 2.62], [11.68, 2.53, 2.82], [13.35, 7.01, 9.7], [11.71, 4.58, 11.89], [0.85, 2.33, 12.13], [0.7, 4.68, 12.49], [5.6, 5.17, 9.25], [11.21, 9.22, 3.09], [12.64, 0.82, 0.01], [9.14, 13.66, 10.23], [7.82, 9.37, 1.82], [4.13, 5.19, 1.56], [8.39, 6.35, 11.82], [12.99, 13.56, 4.87]], "Te": [[3.46, 6.67, 9.95], [8.27, 11.31, 10.21], [6.33, 10.69, 0.34], [13.58, 5.95, 4.84], [6.17, 8.46, 3.75], [6.95, 8.29, 11.07], [1.6, 8.22, 0.15], [2.76, 10.8, 11.96], [7.35, 3.68, 0.46], [2.42, 13.95, 4.33], [1.81, 5.64, 2.45], [0.71, 12.2, 0.79], [0.83, 8.66, 10.55], [6.68, 4.38, 11.38], [8.1, 14.34, 12.79], [1.74, 4.18, 8.66], [0.05, 2.44, 7.17], [11.55, 3.6, 5.12], [11.95, 11.82, 12.42], [12.17, 13.82, 8.77], [10.37, 9.51, 10.59], [3.09, 5.61, 12.52], [3.96, 0.27, 12.52], [10.41, 11.59, 7.07], [5.21, 8.67, 13.18]]}}, "density": {"method": "The volume that VASP's r²SCAN+rVV10 gave after the learned potential's quench.", "known_error": "It was about 4% under the measured density in 32 chalcogenide glasses and films.", "g_per_cm3": 5.04}, "thermal_conductivity": {"method": "Calculated by the harmonic theory of Allen and Feldman, in r²SCAN+rVV10 without spin, by our plane-wave PAW DFT code. That relaxed the cell's atoms again at its volume, to 0.003 eV/Å, and found its force constants by perturbation theory, at 420 eV and Γ. They were interpolated to 4×4×4 wavevectors. The long-ranged forces of the Born charges are left out in this cell, where the filled and empty levels at that k-point, which may be a defect's, lie within 0.5 eV, and the levels there are smeared by 0.05 eV. A mode's diffusivity sums its couplings to the others by the heat flux, and we gave that sum's delta function a Gaussian's standard deviation of 0.31 meV, which is four spacings of the lower half of the modes. The modes have Bose–Einstein statistics, and the structure is frozen at every temperature. Anharmonicity, the long free paths of sound waves, any electrons' heat and a film's interfaces are left out.", "known_error": "It usually reads low, and it failed its check on changes. For about 35 chalcogenide glasses and films at room temperature, it gave a median of about 0.75 of the measured value, and 0.6 to 1.15 for eight in ten. Most bulk selenides read about 0.7, as did Ge₂Sb₂Te₅, the best-measured film, while one laboratory's films and two Te-rich glasses mostly read high. It followed the changes among bulk Ge–Ga–Se glasses, but among like tellurides it did worse than assuming none. Other temperatures are unchecked, and many such glasses soften or crystallise below 600 K.", "at_300_k_w_per_m_k": 0.144, "along_x_y_and_z_at_300_k_w_per_m_k": [0.14, 0.15, 0.141], "by_temperature_w_per_m_k": {"100 K": 0.136, "150 K": 0.141, "200 K": 0.143, "250 K": 0.143, "300 K": 0.144, "400 K": 0.144, "500 K": 0.144, "600 K": 0.145}}, "notes_on_the_results": {"remarks": ["One melt gave no relaxation. The relaxation stalled."]}, "run_times": ["r²SCAN+rVV10 relaxation, perturbation theory and Allen–Feldman sums in our DFT code (98 atoms): 3,928 s on 16 vCPUs (AMD EPYC)."]}